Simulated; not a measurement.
{"formula": "La2Cu3GaGe4", "space_group": "P-4m2", "property": "plasma frequency and Fermi velocity", "method": {"name": "r²SCAN", "program": "The DFT code and BoltzTraP2 26.3.1", "known_error": "In our tests on 28 metals, its plasma frequencies missed the measured ones by 13% in the median and were mostly too high, most of all in the magnets Fe and FeSn, at 1.7 and 2.6 times the measured."}, "notes": ["BoltzTraP2 interpolated the bands from 12870 irreducible k-points. The sums over the Fermi surface are at 300 K, without spin–orbit coupling. The plasma frequency is Drude's, unscreened. All electrons are taken to have one mean free path λ, which isn't calculated. Correlations that make electrons heavier are left out."], "caution": "Some of these results are doubtful; see the notes after them.", "values": {"plasma_frequency_eV": 2.96, "rms_fermi_velocity_1e5_m_per_s": 5.4, "resistivity_times_mean_free_path_1e-16_ohm_m2": 35.2, "lowest_plasma_frequency_eV": 1.58, "highest_plasma_frequency_eV": 3.45, "resistivity_times_mean_free_path_along_best_axis_1e-16_ohm_m2": 27.5, "resistivity_times_mean_free_path_along_worst_axis_1e-16_ohm_m2": 80.5}, "structure": {"cell": {"a": 4.266, "c": 10.221}, "sites": [["La", "2g", 0, 0.5, 0.2542], ["Cu", "1a", 0, 0, 0], ["Cu", "2g", 0, 0.5, 0.6246], ["Ga", "1b", 0.5, 0.5, 0], ["Ge", "1c", 0.5, 0.5, 0.5], ["Ge", "1d", 0, 0, 0.5], ["Ge", "2g", 0, 0.5, 0.8603]], "relaxed_in": "r²SCAN", "starting_structure": "a calculated one from the Alexandria database"}, "ground_state": {"method": "r²SCAN", "program": "dft", "energy_above_hull_meV_per_atom": 24, "magnetic_order": "none"}, "notes_on_the_results": {"notes": ["The plasma frequency is 3.45 eV in the ab plane and 1.58 along c, with a root mean square of 2.96. On their own k-mesh, these sums have 0.21 states per eV and atom at the Fermi level.", "The resistivity times λ is 27.5 × 10⁻¹⁶ Ω m² in the ab plane and 80.5 along c, with a harmonic mean of 35.2.", "These figures aren't quite converged: between the two densest k-meshes that were used, the lowest, the middle and the highest plasma frequency differ by 0.01, 0.12 and 0.12 eV, and their root mean square by 3%."]}, "run_times": {"this_property": ["r²SCAN single point with band energies (10 atoms, 256 k-points, bands at 50 k-points): 17 s on 4 vCPUs (AMD EPYC).", "r²SCAN single point with band energies, 25 runs (10 atoms, 256 k-points): from 12 s (bands at 126 k-points) to 66 s (bands at 1,287 k-points) on 16 vCPUs (AMD EPYC), summing to 18 min.", "BoltzTraP2, band interpolation and Boltzmann transport, 5 runs (10 atoms): from 6 s (5 bands, 50 irreducible k-points) to 41 s (6 bands, 1,768 irreducible k-points) on 4 vCPUs (AMD EPYC), summing to 72 s.", "BoltzTraP2, band interpolation and Boltzmann transport, 2 runs (10 atoms, 6 bands): 1.8 min (4,720 irreducible k-points) and 16 min (12,870 irreducible k-points) on 32 vCPUs.", "Together these used 15 vCPU-hours."]}}